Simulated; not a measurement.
{"formula": "Li2ErTmS4", "space_group": "P2/m", "property": "orbital make-up of the electronic states", "method": {"name": "r²SCAN, with Löwdin's projections of the states", "program": "our DFT code", "known_error": "In our tests on 61 crystals, our DFT code and VASP agreed within 0.05 eV on a centre and 1 point on a share nine times in ten, but another choice of orbitals often changes a share by 10 to 60% of itself, and typically moves a centre by 0.1 eV, or by 0.3 for an early metal's d and 0.7 for a metal's p."}, "notes": ["Our DFT code projects the states on free atoms' orbitals, made orthogonal by Löwdin's method, and our own script averages over energy, so counts and shares are approximate.", "A shell's centre is the mean energy of the middle 80% of its filled states, over all its element's atoms, and its marks are the means around their 10% and 90% points. Its count includes its share of the bonds, so a formally empty shell has one too.", "Energies are from the valence-band top, and states are counted down to −17 eV. A shell may have gaps between its marks, so its centre is a mean and needn't be a level. Weight in a distant band can pull a mark far out, and the centre too.", "The shares of the highest filled and the lowest empty state are means over any states that are degenerate with them. Those within 0.3 eV can differ, since a flatter band nearby can outweigh that state.", "The rest of the states lies in shells that aren't named, such as most elements' outer s, or in no orbital, as between the atoms. Most metals' empty p shells aren't projected on, so their neighbours' counts and shares take in part of that weight.", "The d shells of Er and Tm are wide enough to take in part of the neighbours' states, so their weight in the filled states can be too high.", "The remaining notes are on the crystal's structure and ground state.", "Er and Tm are calculated as trivalent, with their 4f electrons held in the core, so those moments and levels are left out. Their PAW files are pslibrary's, regenerated with an added f projector that was set by agreement with VASP.", "Tm's empty 4f level may really lie below the conduction band, and narrow the gap.", "The gap in r²SCAN is usually too narrow, unless a real 4f level lies inside it."], "values": {"filled_shells": {"Er 5d": {"electrons_per_atom": 1.9, "centre_eV": null, "lower_mark_eV": null, "upper_mark_eV": -1.2}, "Tm 5d": {"electrons_per_atom": 1.8, "centre_eV": null, "lower_mark_eV": null, "upper_mark_eV": -1.2}, "S 3p": {"electrons_per_atom": 4.9, "centre_eV": -1.84, "lower_mark_eV": -3.2, "upper_mark_eV": -0.7}}, "shares_within_0.3_eV_of_the_valence_band_top_percent": {"S 3p": 97, "Er 5d": 1, "Tm 5d": 1, "the rest": 2}, "shares_within_0.3_eV_of_the_conduction_band_bottom_percent": {"Er 5d": 41, "Tm 5d": 39, "S 3p": 10, "the rest": 11}, "shares_of_the_highest_filled_state_percent": {"S 3p": 98, "the rest": 2}, "shares_of_the_lowest_empty_state_percent": {"Tm 5d": 44, "Er 5d": 37, "S 3p": 8, "the rest": 10}}, "structure": {"cell": {"a": 6.543, "b": 3.855, "c": 6.677, "beta": 109.89}, "sites": [["Li", "1a", 0, 0, 0], ["Li", "1f", 0, 0.5, 0.5], ["Er", "1e", 0.5, 0.5, 0], ["Tm", "1g", 0.5, 0, 0.5], ["S", "2m", 0.2525, 0, 0.7497], ["S", "2n", 0.253, 0.5, 0.2521]], "relaxed_in": "r²SCAN", "starting_structure": "a calculated one from the Alexandria database"}, "ground_state": {"method": "r²SCAN", "program": "our DFT code", "energy_above_hull_meV_per_atom": 0, "magnetic_order_without_4f_moments": "none"}, "notes_on_the_results": {"notes": ["Part of Er 5d lies far down, among the s bands, which pull its lower mark down to −11.5 eV, and can pull its centre too, which comes out at −3.40 eV, so neither is given as a value.", "Part of Tm 5d lies far down, among the s bands, which pull its lower mark down to −11.5 eV, and can pull its centre too, which comes out at −3.44 eV, so neither is given as a value."]}, "run_times": {"this_property": ["Our DFT code, r²SCAN single point with density of states (8 atoms, 112 k-points, 1,215-point k-mesh for the density of states): 28 s on 16 vCPUs (Intel Xeon)."]}}